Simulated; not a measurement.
{"formula": "TiNb3Mo", "space_group": "Cm", "property": "Bader charges", "method": {"name": "r²SCAN, with Bader's analysis of the density", "program": "our DFT code", "known_error": "In our tests on over 100 crystals, our DFT code's and VASP's mean charges of an element differed by 0.01 e in the median, and by about 0.3 e at most, in perchlorates, where our DFT code's match a calculation with all the electrons."}, "notes": ["Sites are numbered by element in the order of the structure's list, and are given only where an element's atoms differ by 0.05 e or more.", "A Bader charge is not an oxidation state: in a salt it's usually smaller, and in an alloy it also counts how the atoms share the space.", "Our own script averages the atoms' charges, and gives any maximum of the density on a bond between two like atoms of a non-metal or metalloid to those atoms.", "Electrons between the atoms, as in an electride, count as an atom's unless the density has a maximum there."], "values": {"mean_charges_e": {"Ti": 0.98, "Nb": -0.03, "Mo": -0.88}, "charges_of_unlike_sites_e": {"Nb1": 0.12, "Nb2": -0.16, "Nb3": -0.05}, "mean_basin_volumes_Å3": {"Ti": 11.6, "Nb": 18.1, "Mo": 20.3}}, "structure": {"cell": {"a": 13.571, "b": 4.523, "c": 2.842, "beta": 98.77}, "sites": [["Ti", "2a", 0, 0, 0], ["Nb", "2a", 0.1929, 0, 0.7438], ["Nb", "2a", 0.4012, 0, 0.5413], ["Nb", "2a", 0.7962, 0, 0.1803], ["Mo", "2a", 0.5965, 0, 0.3801]], "relaxed_in": "r²SCAN", "starting_structure": "a calculated one from the Alexandria database"}, "ground_state": {"method": "r²SCAN", "program": "our DFT code", "energy_above_hull_meV_per_atom": 27, "magnetic_order": "none"}, "run_times": {"this_property": ["Our DFT code, r²SCAN single point with Bader charges (5 atoms, 1,008 k-points): 43 s on 4 vCPUs (AMD EPYC)."]}}